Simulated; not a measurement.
{"formula": "K3LuSi2O7", "space_group": "P6_3/mmc", "property": "large polarons", "method": {"name": "r²SCAN, by Fröhlich's model and Feynman's solution of it, from the band masses, the Born charges and the vibrations at Γ", "program": "dft", "known_error": "In our tests on six simple semiconductors and halides, the electrons' coupling lay within 20% of the value that follows from measurements in five (listed by Devreese, arXiv:cond-mat/0004497) and was half of it in CuCl (whose measured phonon we took from memory), and holes, edges of d or f bands and compounds of Pb, Bi or Po weren't tested."}, "notes": ["r²SCAN puts lutetium's filled 4f level too high, which may make the holes too heavy. In our tests on 66 wide-gap oxides of Lu, their conductivity mass in r²SCAN was typically 1.5 times that on HSE06's bands, and in 20 it was over twice that.", "Masses are in electron masses, at the polar phonons' energy from each band edge, and α is the Fröhlich coupling. The model leaves out short-range forces, which can trap a carrier whatever its α.", "The remaining notes are on the crystal's structure and ground state.", "The gap in r²SCAN is typically 20 to 30% too narrow, by our tests."], "caution": "Some of these results are doubtful; see the notes after them.", "structure": {"cell": {"a": 5.723, "c": 13.979}, "sites": [["K", "2b", 0, 0, 0.25], ["K", "4f", "1/3", "2/3", 0.5892], ["Lu", "2a", 0, 0, 0], ["Si", "4f", "1/3", "2/3", 0.1318], ["O", "2c", "1/3", "2/3", 0.25], ["O", "12k", 0.1781, 0.3562, 0.0952]], "relaxed_in": "r²SCAN", "starting_structure": "a measured one from the Crystallography Open Database"}, "values": {"electron_frohlich_coupling": null, "electron_polaron_binding_meV": null, "electron_polaron_mass_m_e": null, "hole_frohlich_coupling": null, "hole_polaron_binding_meV": null, "hole_polaron_mass_m_e": null, "mean_longitudinal_polar_phonon_meV": null}, "ground_state": {"method": "r²SCAN", "program": "dft", "energy_above_hull_meV_per_atom": 0, "magnetic_order": "none"}, "notes_on_the_results": {"notes": ["A vibration at Γ is imaginary, at 34i cm⁻¹, so the crystal would distort. That vibration's kinetic energy is 64% O and 34% K.", "ε∞ is 2.64. What follows is for the undistorted crystal, and leaves out any vibration that stays imaginary with the long wave's own field. By the others, 1/ε∞ − 1/ε₀, as a mean over directions, is 0.251. The longitudinal polar modes that screen most lie between 35 and 133 meV. One mean stands for them only roughly. Of all this, only ε∞ counts as a value.", "Electrons, at Γ: the conductivity mass is 0.60, and α uses ⟨√m⟩² = 0.60. Summed over the polar modes, α is 3.19, and with a mean phonon of 56 meV the length √(ħ/2mω) is 10.7 Å. The polaron is bound by 186 meV, and its mass is 1.2. None of these numbers for the electrons counts as a value, since the crystal would distort.", "Holes, at Γ: the conductivity mass is 2.7, and α uses ⟨√m⟩² = 3.3, over 2 bands. Summed over the polar modes, α is 7.41, and with a mean phonon of 57 meV the length √(ħ/2mω) is 4.5 Å. The polaron is bound by 497 meV, and its mass is 440. With the band's anisotropy, the coupling is taken to add to the polaron's mass as α = 10.76 would in a round band. The bands' mixing, which is left out, would make the polaron heavier. By direction and band, the masses run from about 1.6 to 37 or more, so one mass stands for them only roughly. The polaron's binding and mass are unsure, since so strongly coupled a carrier may well trap itself and hop, which a large polaron's model doesn't describe. None of these numbers for the holes counts as a value, since the crystal would distort."]}, "run_times": {"this_property": ["r²SCAN DFPT Γ-point phonons, permittivity and Born charges with their ground state (26 atoms, 32 k-points, further k-points of its own for the field's response): 54 s on 16 vCPUs (AMD EPYC).", "r²SCAN single point with band energies (26 atoms, 32 k-points, bands at 42 k-points): 10 s on 16 vCPUs (AMD EPYC).", "Together these used 17 vCPU-minutes."]}}